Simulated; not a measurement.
{"formula": "BaSn2O2(OH)2", "space_group": "P2_1/m", "property": "surface energy and band edges", "of": {"face": "(0 0 1)", "termination": "Sn, with Sn at 0.25 Å and H at 0.80 Å beneath it as cut"}, "method": {"name": "r²SCAN+rVV10 on a slab, with HSE06 for the band edges that are marked so", "program": "dft", "known_error": "In our tests on ten faces, ionisation energies were on average 0.4 eV off in HSE06 and 0.8 in r²SCAN, and up to 1.1 and 1.7 too low (MgO), and seven faces' affinities 0.3 and 0.4 eV off on average, and up to 0.9 and 1.2; the surface energy is untested."}, "notes": ["Layers, chains or molecules can stay where the learned potential left them, with forces under the limit, so the outer atoms' moves are unsure.", "The cut breaks no bond between nearest neighbours.", "The slab is bare and stoichiometric. A learned potential (PET-OMat) chose its cut and starting positions, from which r²SCAN+rVV10 relaxed it, with its middle held. A reconstruction may have been missed.", "The values leave out spin–orbit coupling.", "The remaining notes are on the crystal's structure and ground state.", "The gap in r²SCAN+rVV10 is typically 20 to 30% too narrow, by our tests."], "structure": {"cell": {"a": 7.181, "b": 5.731, "c": 7.514, "beta": 108.46}, "sites": [["Ba", "2e", 0.191, 0.25, 0.4351], ["Sn", "2e", 0.0873, 0.25, 0.8927], ["Sn", "2e", 0.6475, 0.25, 0.1425], ["O", "2e", 0.5289, 0.25, 0.3593], ["O", "2e", 0.7942, 0.25, 0.7081], ["O", "4f", 0.1466, 0.5013, 0.7247], ["H", "2e", 0.6348, 0.25, 0.4805], ["H", "2e", 0.7042, 0.25, 0.7808]], "relaxed_in": "r²SCAN+rVV10", "starting_structure": "a measured one from the Crystallography Open Database", "slab": {"atoms": 54, "thickness_A": 21.4, "surface_cell": {"a": 5.73, "b": 7.18, "gamma": 90.0}}}, "values": {"surface_energy_J_per_m2": 0.28, "cleavage_energy_meV_per_A2": 34.8, "ionisation_energy_eV": 5.38, "electron_affinity_eV": 3.18, "ionisation_energy_hse06_eV": 5.6, "electron_affinity_hse06_eV": 2.95, "gap_at_face_eV": 2.2, "tensile_surface_stress_averaged_over_directions_N_per_m": 0.2, "outer_atoms_move_out_from_slab_middle_A": {"Sn": 0.08}}, "ground_state": {"method": "r²SCAN+rVV10", "program": "dft", "energy_above_hull_meV_per_atom": 30, "magnetic_order": "none"}, "notes_on_the_results": {"notes": ["The remaining notes are on the crystal's structure and ground state.", "The crystal's relaxation began in space group P2_1 with 18 atoms in the primitive cell, and ended within 0.03 Å of the higher symmetry of space group P2_1/m."]}, "run_times": {"this_property": ["The learned potential PET-OMat, first guess at the structure, which DFT may not use (18 atoms): 10 s on 4 vCPUs (AMD EPYC).", "The learned potential PET-OMat, screening and relaxations of candidate slabs, 3 runs (at most 128 atoms): from 2.8 min (1 face) to 9.8 min (12 faces) on 16 vCPUs, summing to 16 min.", "r²SCAN+rVV10 relaxation in a fixed cell (36 atoms, 9 k-points, cell with vacuum, 6 steps): 17 s on 16 vCPUs (AMD EPYC).", "r²SCAN+rVV10 single point, 2 runs: 21 s (18 atoms, 48 k-points) and 33 s (36 atoms, 12 k-points, cell with vacuum) on 4 vCPUs.", "r²SCAN+rVV10 relaxation in a fixed cell, 5 runs (cell with vacuum): from 37 s (54 atoms, 9 k-points, 5 steps) to 68 s (54 atoms, 9 k-points, 6 steps) on 16 vCPUs (Intel Xeon), summing to 4.2 min.", "r²SCAN+rVV10 single point, 6 runs (cell with vacuum): from 7 s (36 atoms, 6 k-points) to 49 s (54 atoms, 12 k-points) on 16 vCPUs, summing to 2.9 min.", "r²SCAN+rVV10 single point, 4 runs: from 28 s (18 atoms, 48 k-points) to 40 s (36 atoms, 6 k-points, cell with vacuum) on 4 vCPUs (Intel Xeon), summing to 2.3 min.", "r²SCAN+rVV10 single point with band energies, 3 runs (54 atoms, 12 k-points, bands at 22 k-points, cell with vacuum): 69 s to 2.0 min each on 16 vCPUs (Intel Xeon), summing to 4.9 min.", "r²SCAN+rVV10 single point with band energies, 2 runs (18 atoms, bands at 1 k-point): 17 s (24 k-points) and 22 s (36 k-points) on 4 vCPUs (Intel Xeon).", "HSE06 single point with band energies (18 atoms, 36 k-points, bands at 2 k-points): 43 s on 16 vCPUs (AMD EPYC).", "HSE06 single point, 3 runs (36 atoms, 6 k-points, cell with vacuum): 51 to 95 s each on 16 vCPUs (Intel Xeon), summing to 3.8 min.", "Together these used 8.9 vCPU-hours.", "These runs were for 3 cuts of its faces together."]}}